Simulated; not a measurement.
{"formula": "Mn2Ga", "space_group": "I4/mmm", "property": "altermagnetism and spin splitting", "method": {"name": "r²SCAN", "program": "dft", "known_error": "Its classing of a given order agreed with a second analysis for all 137 antiferromagnets in our tests, so it is as sure as the calculated order and structure."}, "notes": ["In the calculated order, spins are opposed in all of the Mn–Mn pairs at 2.69 Å and in none at 2.87 Å. The real crystal's pattern can be another.", "The remaining notes are on the crystal's structure and ground state.", "r²SCAN can give a metal moments that are too large, or that the real one lacks, and can choose the wrong order.", "r²SCAN's large moments on Mn made several metals' volumes over 5% too large in our tests."], "caution": "The crystal's structure or ground state is in some doubt; see the notes after the results.", "structure": {"cell": {"a": 2.868, "c": 10.588}, "sites": [["Mn", "4e", 0, 0, 0.3333], ["Ga", "2a", 0, 0, 0]], "relaxed_in": "r²SCAN", "starting_structure": "a calculated one from the Alexandria database"}, "values": {"is_altermagnet": false, "largest_spin_moment_within_a_sphere_μB": 3.68}, "ground_state": {"method": "r²SCAN", "program": "dft", "energy_above_hull_meV_per_atom": 51, "magnetic_order": "antiferromagnetic"}, "notes_on_the_results": {"notes": ["It isn't an altermagnet, since an inversion takes one spin's atoms to the other's, which makes the two spins' bands the same at every k-point. None of the orders that were searched is one.", "The remaining notes are on the crystal's structure and ground state.", "Another structure of this formula, one built by analogy with a form of Ni₂Ga, in space group P3m1, lies 34 meV per atom below the crystal."]}}